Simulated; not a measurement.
{"formula": "HoPd2Si", "space_group": "Pnma", "property": "optical response and colour of a metal", "method": {"name": "r²SCAN", "program": "our DFT code", "known_error": "In our tests on 21 metals, its reflectance near 633 nm missed the measured one by 4 percentage points in the median, but by 19 to 28 in copper, TiN and AuAl₂, and in an earlier test by 38 in VN."}, "notes": ["The spectrum is that of independent particles, without local fields or spin–orbit coupling. The free electrons' damping isn't calculated, but taken as 0.1 eV. The transitions between bands are smeared by 0.1 eV, and their lifetimes, which would smooth peaks and dips, are left out.", "A reflectance is a flat surface's at normal incidence, and the colour is that of its mirror reflection in daylight. They and ε are means over polarisations. The film is free-standing and has that mean ε, and the sunlight is AM1.5G. The sphere is far smaller than the wavelength, and a value for a range is a mean over photon energy.", "The 4f electrons of Ho are held in the core, so every transition from or to them is missing.", "The lowest plasmon is taken as the first energy at which ε₁ rises through zero with an ε₂ under 2, or under 5 if that zero is sharp. The strongest peak of energy loss can lie far higher. Over 8 eV ε₁ often grazes zero, so the plasmon can be many eV wide, and another zero could have counted. Its energy hasn't been tested against measurement.", "The remaining notes are on the crystal's structure and ground state.", "Ho is calculated as trivalent, with its 4f electrons held in the core, so their moment and levels are left out. Its PAW file is pslibrary's, regenerated with an added f projector that was set by agreement with VASP."], "values": {"unscreened_plasma_energy_of_free_electrons_eV": 2.5, "least_unscreened_plasma_energy_over_polarisations_eV": 1.99, "polarisation_of_plasmon_and_onset": "along b", "lowest_plasmon_eV": 15.53, "interband_onset_eV": null, "reflectance_percent": {"450 nm": 47, "550 nm": 53, "633 nm": 53, "650 nm": 52}, "permittivity_at_633_nm": {"ε1": 3.1, "ε2": 23}, "interband_ε2": {"0.5 eV": 48, "0.75 eV": 35, "1 eV": 27, "1.25 eV": 27, "1.5 eV": 27, "2 eV": 23, "3 eV": 11, "5 eV": 7.2}, "colour_CIELAB": {"L*": 78, "a*": -1, "b*": 6, "C*": 6}, "sunlight_absorbed_by_an_opaque_piece_percent": 46, "daylight_through_a_10_nm_film_percent": 24, "width_of_hyperbolic_range_eV": 0.0, "absorption_of_a_small_sphere_in_water_um2_per_um3": {"400 to 700 nm": 17, "700 to 1350 nm": 5.0}, "mean_interband_ε2_from_800_to_2500_nm": 32}, "structure": {"cell": {"a": 7.271, "b": 6.924, "c": 5.491}, "sites": [["Ho", "4c", 0.0283, 0.25, 0.1431], ["Pd", "8d", 0.1779, 0.0516, 0.593], ["Si", "4c", 0.3775, 0.25, 0.8571]], "relaxed_in": "r²SCAN", "starting_structure": "a calculated one from the Materials Project"}, "ground_state": {"method": "r²SCAN", "program": "our DFT code", "energy_above_hull_meV_per_atom": 0, "magnetic_order_without_4f_moments": "none"}, "notes_on_the_results": {"notes": ["The free electrons' plasma energy is 2.50 eV (2.4 along a, 3.0 along b and 2.0 along c). The plasmon is given for light polarised along b, where the crystal conducts best. That polarisation's ε₁ first rises through zero at 0.80 eV, but with an ε₂ of 38 that is too damped to count as a plasmon. The lowest zero that is sharp, or has little loss, is the plasmon at 15.53 eV.", "For light polarised along b, the ε₂ of the transitions between bands is already over 1 at 0.3 eV, the lowest energy that is looked at, so no onset is given. A clear window, in which it stays under 1 just above the plasmon, is looked for only where the plasmon lies under 5 eV.", "At 633 nm, depending on the polarisation, it reflects 59% along a, 50% along b and 50% along c, a contrast of 9 points.", "The absorption of a small sphere of it in water has no strong, clear peak between 0.5 and 5 eV, but rises to 54 μm² per μm³ by 5 eV. The sphere's plasmon needs ε₁ near −3.5 and a small ε₂.", "From 3.14 eV to 4.53 eV, ε₁ is negative for one polarisation and positive for another, and that is the widest of several such stretches. But to count as hyperbolic it has to be larger in size than ε₂ in both, and no such range is 0.05 eV wide. Within that stretch it comes nearest at 4.20 eV, where ε is −0.10 + 9.1i along a, −1.6 + 8.2i along b and 1.8 + 9.5i along c."]}, "run_times": {"this_property": ["Our DFT code, r²SCAN single point with independent-particle optics (16 atoms, 240 k-points, 142 empty bands): 34 min on 16 vCPUs (AMD EPYC)."]}}